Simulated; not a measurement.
{"formula": "ZnIn2S4", "space_group": "R3m", "property": "effective masses", "method": {"name": "r²SCAN+rVV10 without spin–orbit coupling or phonons, as the bare bands' conductivity masses, averaged over each edge's carriers at 300 K", "program": "The DFT code and BoltzTraP2 26.3.1"}, "notes": ["A carrier's mass is the harmonic mean over directions.", "The distance to the next band is the least at one k-point, among the states within 0.1 eV of the edge.", "Spin–orbit coupling splits a degenerate valence top, and can make the holes' density-of-states mass lighter.", "Values are capped at 50 mₑ. A heavier mass is only rough, and the interpolation's noise can make it far too light.", "The remaining notes are on the crystal's structure and ground state.", "A real form can lie above another if it is made at high pressure or temperature. DFT can also misrank two forms, as r²SCAN puts rutile above anatase, and hcp Co above bcc."], "caution": "Some of these results are doubtful; see the notes after them.", "structure": {"cell": {"a": 3.875, "c": 73.333}, "sites": [["Zn", "3a", 0, 0, 0], ["Zn", "3a", 0, 0, 0.1668], ["In", "3a", 0, 0, 0.2814], ["In", "3a", 0, 0, 0.448], ["In", "3a", 0, 0, 0.5606], ["In", "3a", 0, 0, 0.7272], ["S", "3a", 0, 0, 0.0461], ["S", "3a", 0, 0, 0.1317], ["S", "3a", 0, 0, 0.2129], ["S", "3a", 0, 0, 0.5071], ["S", "3a", 0, 0, 0.5939], ["S", "3a", 0, 0, 0.6737], ["S", "3a", 0, 0, 0.7605], ["S", "3a", 0, 0, 0.9652]], "relaxed_in": "r²SCAN+rVV10", "starting_structure": "a measured one from the Crystallography Open Database"}, "values": {"electron_mass_mₑ": 0.18, "electron_masses_by_direction_mₑ": {"in the ab plane": 0.19, "along c": 0.17}, "electron_density_of_states_mass_mₑ": 0.17, "effective_density_of_conduction_states_at_300_K_per_cm3": 1.8e+18, "conduction_bottom_at": "Γ", "distance_to_the_next_conduction_band_eV": 0.39, "hole_mass_mₑ": 0.81, "hole_masses_by_direction_mₑ": {"in the ab plane": 0.54, "along c": "over 50"}, "hole_density_of_states_mass_mₑ": 2.3, "effective_density_of_valence_states_at_300_K_per_cm3": 8.8e+19, "valence_top_at": "Γ", "distance_to_the_next_valence_band_eV": 0.0}, "ground_state": {"method": "r²SCAN+rVV10", "program": "dft", "energy_above_hull_meV_per_atom": 78, "magnetic_order": "none"}, "notes_on_the_results": {"notes": ["Holes, whose edge lies at Γ: 0.54 mₑ in the ab plane and over 270 along c, with a harmonic mean of 0.81. Their density-of-states mass, with all bands and valleys, is 2.31 mₑ. Four bands meet at the edge.", "The gap of these bands, 0.55 eV, is well under HSE06's with spin–orbit coupling, 1.07, so a light band's mass is probably too light.", "The remaining notes are on the crystal's structure and ground state.", "The crystal's relaxation moved far from the starting structure.", "The crystal lies 78 meV per atom above another structure of this formula, one from the Materials Project in space group Fd-3m.", "At its size, the gap in r²SCAN+rVV10 is typically 20 to 40% too narrow, by our tests, and can be under half the real one."], "on_the_method": {"known_error": "These bands' gap is far from HSE06's, which our tests don't cover, and a light band's mass can then be off by a factor of two or more."}}, "run_times": {"this_property": ["r²SCAN+rVV10 single point with band energies, 6 runs (14 atoms, 64 k-points): from 10 s (bands at 30 k-points) to 34 s (bands at 320 k-points) on 16 vCPUs (AMD EPYC), summing to 1.8 min.", "BoltzTraP2, band interpolation and Boltzmann transport (14 atoms, 6 bands, 180 irreducible k-points): 10 s on 4 vCPUs (Intel Xeon).", "Together these used 29 vCPU-minutes."]}}